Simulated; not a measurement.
{"property": "XPS core-level shifts at a defect", "host": "rutile TiO₂", "formula": "TiO2", "space_group": "P4_2/mnm", "defect": "Tc on a site of Ti", "symbol": "Tc_Ti(+3)", "charge": 3, "series": ["Core-level shifts of the host's atoms around a guest on a site of Ti in rutile TiO₂"], "method": "Every value is calculated by DFT, and not measured, in the plane-wave PAW program VASP 6.6.1. The cell has 144 sites, on a lattice from r²SCAN in our DFT code, with one mean-value k-point, a cutoff of 410 eV and the PAW files O, Tc_pv and Ti_sv. The start is the lowest state of this charge in an earlier search of many sites, shapes and spins, in r²SCAN and HSE06. Its relaxation is in the meta-GGA r²SCAN, as a closed shell. That state's bonds, charges and core levels are used to choose at most three atoms, within 5.5 Å of the defect. On that structure, r²SCAN, the screened hybrid HSE06 and the GGA PBEsol give each one's binding energy as the difference of two total energies (ΔSCF), without and with a whole core hole. Its electron leaves the cell, the valence electrons relax, and the atoms and the other core electrons are held. The hole has no spin, and there is no spin–orbit coupling. Such an energy holds a constant of the PAW file, so only its shift is given, from a reference in the same supercell. Our own code aligns each cell with the perfect one by its far atoms' core levels, and takes out the potential of a charged defect's images, as Kumagai and Oba's point charges (Phys. Rev. B 89, 195205) in the crystal's calculated static permittivity. Bader charges are from critic2, with the smooth valence density summed in the whole density's basins, so they can differ from all-electron ones. The warm-ups start from neutral atoms' density, which in a charged cell draws a harmless warning from VASP's mixer (BRMIX).", "definitions": "A positive shift is to a higher binding energy. It's that between two peaks of one sample, with one Fermi level, in the limit of few defects. A defect that moves the Fermi level also moves all the peaks together, which isn't counted. A charged defect's own potential is counted, with no screening by free carriers or by a nearby defect of the other sign. The initial-state part is from the Kohn–Sham core level in the ground state, and the screening part is the rest, which is negative where the electrons screen the hole better than at the reference. The final state is the one that an SCF with a closed shell reached, and there are no satellites, widths or intensities. Few atoms lie beside a dilute defect, so a shift doesn't show that its peak could be seen. A small v is a vacancy.", "lab_check": "This method missed its lab check, whose mark was a mean miss of 25%. On 36 shifts of a host's atom with one or two known bonds changed, r²SCAN's mean miss was 0.63 eV, or 56% of the measured shifts' mean size (59% in HSE06 and 52% in PBEsol). Of the 34 that were measured at 0.3 eV or more, it gave 33 the right sign and 1 almost no shift, but it gave the smaller shift of Si–H in silicon the wrong sign. All are lines of O, C, Si, Ge or As, so no metal's line was checked, and none was measured at a lone defect in a bulk crystal. They are of the same bond at a surface, at an interface or in a film, where its strain, screening and charge differ. Our shift was too large in 13 of the 14 where our defect was charged (mostly O–H), and too small in 15 of the 22 where it was neutral. On 6 shifts between two forms of a guest, mostly in heavily doped or implanted samples, r²SCAN's mean miss was 2.55 eV (89%), with every sign right. Most of that miss is from two shifts in SiO₂ between forms of opposite charge, which it made about 2.5 times too large.", "known_error": "In our tests in r²SCAN, a cell about twice as large moved 35 shifts at 16 charged defects by a mean 0.02 eV (1.5% of their mean size) and at most 0.08, and 12 shifts at 6 neutral ones by a mean 0.04 eV (6%) and at most 0.15, at a deep defect in silicon. A cutoff of 600 eV with harder PAW files for the light elements moved 20 shifts by a mean 0.01 eV (0.7%). Like atoms' core levels in the perfect cells differ by up to 0.04 eV, and mostly by under 0.01, so a shift of under 0.1 eV means little. Searching 47 defects again, with three times the random moves, found a state that was over 0.1 eV lower at 5 of their 154 stable charges (3%), all in oxides.", "notes": ["Tc's own line isn't given, as this defect is the reference for Tc's other forms in this crystal."], "lines": [{"line": "O 1s", "atom": "O2", "which": "the O whose bonds the defect changes most, or one of several such, which is on or near a site of its own, 1.8 Å from the nearest part of the defect", "neighbours_in_r²SCAN": "1 Tc at 1.80 Å and 2 Ti at 2.14 Å", "Bader_charge_in_r²SCAN_e": -0.97, "against": "the line of O in the perfect crystal", "shift_eV": {"r²SCAN": 0.76, "HSE06": 0.88, "PBEsol": 0.67}, "agreement_between_methods": "The three methods agree on the sign. They span 0.21 eV, or 27% of their mean size.", "parts_in_r²SCAN_eV": {"initial_state": 1.22, "screening": -0.46}, "alignment_and_images_included_in_r²SCAN_eV": -0.02, "reference_sites_in_r²SCAN": [{"neighbours": "3 Ti at 1.95 to 1.98 Å", "Bader_charge_e": -1.17}]}, {"line": "Ti 2p", "atom": "Ti17", "which": "of the Ti at and around the defect, the one with the largest initial-state shift, which is on or near a site of its own, 3.6 Å from the nearest part of the defect", "neighbours_in_r²SCAN": "6 O at 1.83 to 2.14 Å", "Bader_charge_in_r²SCAN_e": 2.33, "against": "the line of Ti in the perfect crystal", "shift_eV": {"r²SCAN": -0.12, "HSE06": -0.14, "PBEsol": -0.12}, "agreement_between_methods": "The three methods agree on the sign. They span 0.02 eV, or 16% of their mean size.", "parts_in_r²SCAN_eV": {"initial_state": -0.18, "screening": 0.06}, "alignment_and_images_included_in_r²SCAN_eV": -0.02, "reference_sites_in_r²SCAN": [{"neighbours": "6 O at 1.95 to 1.98 Å", "Bader_charge_e": 2.34}]}], "structure_in_r²SCAN": {"shape": "One Tc lies on a 6-fold site of Ti, with 6 O at 1.80 to 2.07 Å.", "largest_force_eV_per_Å": 0.03, "triplet_above_the_closed_shell_at_this_structure_and_k_point_eV": 1.2, "nearest_and_most_shifted_atoms": {"columns": "atom, x, y and z (Å from the defect's middle), Bader charge (e), and initial-state shift (eV; O 1s and Ti 2p) from its own site in the perfect crystal, or for one of the defect's own atoms from its reference", "rows": ["Tc1 0.000 0.000 0.000 +2.70 –", "O2 -1.268 -1.272 0.000 -0.97 +1.22", "O3 -0.787 0.972 -1.348 -0.99 +1.10", "O4 -0.788 0.972 1.348 -0.99 +1.10", "O5 0.977 -0.794 1.349 -1.00 +1.06", "O6 0.976 -0.795 -1.349 -1.00 +1.06", "O7 1.470 1.457 0.000 -1.13 +0.11", "Ti8 0.087 0.076 3.068 +2.32 +0.06", "Ti9 0.088 0.074 -3.068 +2.32 +0.06", "O10 -1.297 -1.303 2.905 -1.16 +0.00", "O11 -1.294 -1.306 -2.905 -1.16 +0.00", "O12 -3.103 1.498 0.000 -1.16 -0.10", "O13 1.503 -3.107 0.001 -1.16 -0.10", "O14 -1.306 3.284 0.001 -1.15 -0.08", "O15 3.292 -1.312 -0.001 -1.15 -0.08", "O16 1.468 1.454 2.925 -1.16 -0.01", "Ti17 -2.311 -2.316 -1.552 +2.33 -0.18", "O18 -0.804 0.973 4.420 -1.14 +0.20", "O19 0.983 -0.809 4.422 -1.14 +0.21", "O20 0.981 -0.812 -4.422 -1.14 +0.20"]}, "primitive_cell_Å": ["0.0000 0.0000 2.9532", "4.5962 0.0000 0.0000", "0.0000 4.5962 0.0000"], "supercell_matrix": [[3, 0, 2], [-3, 2, 0], [-3, 0, 2]], "nearest_image_Å": 12.8}, "run_times": ["r²SCAN relaxation in VASP, with core levels and a triplet's single point (144 atoms): 1,456 s on 16 vCPUs (Intel Xeon).", "r²SCAN relaxation of the perfect cell in VASP, with core levels and Bader charges (144 atoms): 364 s on 16 vCPUs (AMD EPYC).", "r²SCAN single point in VASP, and its Bader charges in critic2, 2 runs (144 atoms): 256 to 375 s each on 16 vCPUs (AMD EPYC).", "r²SCAN single points without a core hole and with each, in VASP, from a semilocal warm-up, 3 runs (144 atoms): 408 to 1,148 s each on 16 vCPUs (AMD EPYC, Intel Xeon).", "HSE06 single point without a core hole, in VASP, from a semilocal warm-up, 2 runs (144 atoms): 1,657 to 2,224 s each on 16 vCPUs (AMD EPYC, Intel Xeon).", "HSE06 single point with a core hole, in VASP, from a semilocal warm-up, 4 runs (144 atoms): 2,216 to 3,206 s each on 16 vCPUs (AMD EPYC, Intel Xeon).", "PBEsol single points without a core hole and with each, in VASP, from a semilocal warm-up, 3 runs (144 atoms): 265 to 646 s each on 16 vCPUs (AMD EPYC, Intel Xeon).", "PBEsol single point without a core hole, in VASP, from a semilocal warm-up (144 atoms): 177 s on 16 vCPUs (AMD EPYC)."]}